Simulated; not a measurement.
{"material": "amorphous SiO₂/largely crystalline HfO₂ with an oxide layer of 75% V and 25% Y", "family": "dipole layers between amorphous silica and largely crystalline hafnia", "design": {"dopant": "V", "codopant": "Y", "share": 25}, "added_cations_1e14_per_cm2": {"V": 5.44, "Y": 1.81}, "method": "Learned potentials made this structure. NEP89 quenched the two films, and PET-MAD relaxed them, and then, with every mass set to 25 u, melted the middle of the stack at 5000 K, held it at 3200 K for 4.5 ps, cooled it to 1400 K in 9 ps and then to 100 K, and relaxed it. r²SCAN at 500 eV (PAW, Γ point, dipole correction) then relaxed it for up to 12 steps, towards 0.12 eV/Å. Atoms tagged 0 stayed where the potentials put them, and those tagged 2 moved as one body. The undoped stacks' and crystalline oxides' values were calculated beforehand in the DFT code, with the same PAW files. A threshold shift is the vacuum step of a blank, which is the same stack with a layer of HfO₂, less this stack's.", "check_against_measurements": "This method missed its check: for six elements, differences between mean shifts were 0.32 V off, where 0.25 was allowed and predicting no change gives 0.44. That supports a large change's direction, and not its size. The other quantities are unchecked. No measured shift was compared for V. Measured with Y alone, in other stacks: −0.14 V for 0.1 nm of its oxide, and −0.22 V for 0.7 nm (Zheng et al., IEEE Transactions on Electron Devices, 2022).", "limits": "There is no silicon channel, gate metal or fixed charge, and the layer was put at the interface by hand. The potentials have no explicit long-range electrostatics. PET-MAD's energies favour large dipoles more than r²SCAN's do, so it probably exaggerates differences between layers. The slab's free faces can set its gap. The melt's height is fixed by an assumed volume for each oxide, which the added thickness mostly repeats.", "note": "This is one small glass. Its step scatters from glass to glass by 0.6 to 1.2 V, depending on the layer, so only the mean of many is a prediction. A state's shares are as the DFT code divides it among the atoms, and another division would give other shares.", "zero_of_the_shifts": "The blank only adds HfO₂ to HfO₂, which should shift nothing, yet its vacuum step lies 0.26 ± 0.05 V from that of the stack with no layer, for an unknown cause. So the zero of these shifts is unsure by about that much, and those from the blank were mostly more negative than the measured ones.", "threshold_shift_of_all_cells_V": {"mean": -0.318, "standard_error": 0.074, "cells": 126, "mean_from_the_stack_with_no_layer": -0.05}, "r2SCAN": {"vacuum_step_hafnia_less_silica_eV": -1.875, "slab_gap_eV": 2.569, "highest_filled_state_shares": {"Si": 0.0, "O": 0.95, "Hf": 0.05, "Y": 0.0, "V": 0.0}, "lowest_empty_state_shares": {"Si": 0.01, "O": 0.26, "Hf": 0.02, "Y": 0.01, "V": 0.71}, "threshold_shift_V": 0.457, "largest_force_left_eV_per_angstrom": 0.116, "dopants": {"V": {"effective_coordination_number": 3.75, "oxygen_bond_angstrom": 1.717, "share_of_its_oxygens_on_Si": 0.26, "share_of_its_oxygens_on_Hf": 0.43}, "Y": {"effective_coordination_number": 6.02, "oxygen_bond_angstrom": 2.284, "share_of_its_oxygens_on_Si": 0.31, "share_of_its_oxygens_on_Hf": 0.46}}, "Si_O_Si_bridges": 42, "oxygens_on_one_Si": 13, "O_O_bonds": 0}, "structure_from_the_learned_potentials": {"cell_angstrom": [10.5, 10.5, 30.0], "elements": "Si O O Si Si Si Si O O Si Si O Si O O O O O O Si O O Si O O O O Si O Si O Si O O O O O O Si O O O Si O Si O Si Si O Si O Si Si O O Si O O O O O O O Si O Si O O O O O O O O O Hf Hf Hf O O O Hf O Hf O Hf O Hf Hf Hf O O O Hf O O Hf Hf O O Hf Hf O O O Hf O O Hf O O Hf O O O O O Hf Hf O O Hf O O Hf O O Hf Hf O O O O O O O O O O O Hf O O O O Y V O O V O Y V O O V V O O O O O O O O O O O O V", "tags": "00011000001101010111011001100101111101110100111110001101111001001010101012121222221222212211211211212121112211121121212211221222211121121121112211111111111111111111111111", "positions_angstrom": [[0.76, 0.581, 6.01], [4.452, 4.374, 8.176], [8.65, 3.185, 6.899], [1.161, 5.28, 12.694], [9.714, 4.866, 10.66], [4.683, 7.5, 6.709], [5.706, 1.906, 6.102], [0.191, 9.733, 6.716], [2.17, 0.05, 5.357], [8.631, 1.666, 6.31], [6.252, 6.452, 10.628], [2.495, 5.818, 9.262], [9.533, 9.768, 7.859], [8.948, 3.904, 11.723], [4.379, 6.017, 6.096], [0.718, 4.71, 11.237], [1.183, 1.844, 6.935], [1.979, 10.095, 10.874], [6.879, 5.226, 11.465], [7.485, 4.029, 12.351], [5.341, 3.475, 5.838], [5.681, 9.881, 9.165], [4.076, 5.175, 11.963], [3.704, 10.429, 7.612], [3.813, 7.754, 8.065], [4.172, 1.483, 9.874], [9.25, 6.428, 11.047], [9.352, 4.511, 7.503], [2.787, 3.875, 6.199], [7.894, 9.747, 17.437], [4.206, 8.718, 5.719], [8.056, 9.212, 14.359], [10.199, 10.075, 9.302], [1.557, 8.85, 17.348], [3.184, 8.953, 13.139], [4.97, 6.234, 13.058], [7.197, 1.58, 5.56], [6.266, 7.993, 11.183], [3.215, 4.352, 9.282], [4.741, 5.91, 10.594], [8.646, 0.603, 7.552], [3.54, 3.904, 10.838], [1.56, 3.396, 7.146], [2.054, 3.38, 8.692], [2.8, 7.387, 9.259], [0.296, 6.578, 13.114], [9.76, 7.457, 12.256], [3.216, 9.297, 11.556], [10.446, 8.673, 11.47], [7.62, 7.162, 7.858], [9.89, 1.242, 5.317], [4.726, 0.668, 8.642], [5.992, 9.512, 10.692], [2.622, 3.381, 16.138], [8.622, 8.436, 7.855], [0.738, 9.256, 10.2], [7.027, 6.598, 9.24], [3.42, 7.995, 10.645], [2.654, 5.782, 12.45], [9.582, 4.357, 9.099], [0.354, 4.46, 6.867], [8.277, 0.23, 13.785], [4.675, 0.869, 5.382], [4.265, 4.461, 6.551], [9.437, 1.306, 11.661], [3.661, 10.243, 5.987], [1.351, 8.127, 9.192], [8.454, 5.859, 7.274], [8.802, 8.123, 13.388], [5.608, 1.663, 7.719], [4.515, 3.919, 13.048], [6.298, 7.531, 6.971], [4.874, 0.69, 14.07], [6.542, 1.563, 24.681], [10.152, 3.37, 19.097], [5.104, 1.562, 23.155], [0.912, 5.049, 19.155], [10.36, 5.057, 23.151], [6.217, 10.31, 22.868], [8.987, 5.056, 24.619], [3.691, 6.817, 22.676], [10.354, 1.561, 23.152], [2.602, 1.046, 13.16], [5.102, 8.563, 23.161], [3.689, 10.315, 22.673], [7.69, 10.31, 24.253], [8.949, 3.301, 22.668], [0.81, 8.387, 19.218], [7.692, 6.809, 24.254], [7.693, 3.306, 24.251], [0.985, 4.283, 13.986], [10.043, 6.706, 19.03], [3.731, 8.567, 24.633], [5.505, 4.865, 14.591], [7.022, 7.457, 20.27], [8.943, 6.811, 22.669], [0.985, 1.792, 19.271], [8.773, 10.388, 20.506], [1.29, 8.562, 24.68], [7.713, 1.774, 20.087], [2.44, 6.811, 24.258], [3.678, 3.356, 20.524], [6.226, 3.31, 22.86], [10.11, 1.469, 20.927], [3.765, 8.917, 15.495], [8.798, 3.359, 20.57], [0.976, 3.309, 22.86], [6.548, 5.057, 24.681], [5.953, 1.133, 19.212], [0.566, 1.143, 17.398], [0.592, 10.12, 15.088], [2.442, 3.309, 24.254], [2.277, 3.344, 18.783], [7.096, 0.643, 17.582], [0.969, 6.811, 22.867], [7.733, 4.922, 20.214], [0.967, 10.312, 22.867], [8.793, 6.556, 20.576], [2.438, 10.312, 24.257], [8.983, 8.561, 24.624], [9.135, 9.713, 18.565], [3.213, 10.221, 20.624], [3.733, 1.562, 24.63], [3.698, 3.308, 22.672], [3.528, 6.7, 20.544], [6.218, 6.812, 22.87], [1.296, 5.059, 24.68], [10.354, 8.562, 23.153], [5.109, 5.059, 23.156], [2.233, 8.362, 20.735], [10.197, 5.055, 21.043], [9.854, 8.604, 20.912], [8.939, 10.312, 22.666], [4.798, 5.069, 21.026], [1.393, 10.316, 19.555], [6.543, 8.56, 24.683], [0.64, 4.961, 17.002], [4.762, 8.556, 21.078], [1.29, 1.565, 24.682], [4.975, 1.641, 21.032], [4.835, 7.949, 14.142], [4.491, 10.21, 19.079], [3.736, 5.06, 24.625], [8.983, 1.556, 24.626], [2.533, 6.012, 15.441], [3.416, 7.391, 17.012], [3.984, 3.62, 17.316], [4.687, 10.073, 11.537], [5.204, 3.55, 16.109], [8.018, 1.006, 12.235], [6.84, 9.979, 20.198], [4.265, 1.952, 11.954], [1.352, 10.428, 16.454], [8.407, 9.276, 15.957], [5.204, 6.58, 15.597], [1.58, 4.67, 15.635], [5.938, 8.445, 19.501], [4.772, 2.781, 18.72], [6.865, 2.489, 12.182], [2.098, 6.763, 18.829], [2.45, 1.69, 20.729], [7.296, 4.45, 13.902], [6.509, 8.851, 14.165], [2.316, 5.01, 20.653], [7.286, 10.353, 11.157], [6.748, 8.65, 17.93], [4.649, 7.382, 18.91], [2.849, 0.734, 15.959], [3.96, 5.169, 17.748], [3.372, 0.133, 14.354]]}, "structure_after_r2SCAN": {"cell_angstrom": [10.5, 10.5, 30.0], "elements": "Si O O Si Si Si Si O O Si Si O Si O O O O O O Si O O Si O O O O Si O Si O Si O O O O O O Si O O O Si O Si O Si Si O Si O Si Si O O Si O O O O O O O Si O Si O O O O O O O O O Hf Hf Hf O O O Hf O Hf O Hf O Hf Hf Hf O O O Hf O O Hf Hf O O Hf Hf O O O Hf O O Hf O O Hf O O O O O Hf Hf O O Hf O O Hf O O Hf Hf O O O O O O O O O O O Hf O O O O Y V O O V O Y V O O V V O O O O O O O O O O O O V", "tags": "00011000001101010111011001100101111101110100111110001101111001001010101012121222221222212211211211212121112211121121212211221222211121121121112211111111111111111111111111", "positions_angstrom": [[0.76, 0.581, 6.01], [4.452, 4.374, 8.176], [8.65, 3.185, 6.899], [1.236, 5.267, 12.613], [9.793, 4.868, 10.627], [4.683, 7.5, 6.709], [5.706, 1.906, 6.102], [0.191, 9.733, 6.716], [2.17, 0.05, 5.357], [8.631, 1.666, 6.31], [6.326, 6.434, 10.643], [2.529, 5.81, 9.281], [9.533, 9.768, 7.859], [9.09, 3.922, 11.746], [4.379, 6.017, 6.096], [0.82, 4.738, 11.138], [1.183, 1.844, 6.935], [2.044, 10.084, 10.837], [6.994, 5.194, 11.434], [7.611, 4.013, 12.34], [5.341, 3.475, 5.838], [5.686, 9.873, 9.146], [4.169, 5.123, 11.934], [3.704, 10.429, 7.612], [3.813, 7.754, 8.065], [4.172, 1.461, 9.88], [9.337, 6.431, 10.976], [9.352, 4.511, 7.503], [2.787, 3.875, 6.199], [7.855, 9.482, 17.285], [4.206, 8.718, 5.719], [8.094, 9.121, 14.243], [10.22, 10.067, 9.292], [1.44, 8.573, 17.146], [3.239, 8.917, 13.097], [5.078, 6.185, 13.012], [7.197, 1.58, 5.56], [6.318, 7.989, 11.177], [3.224, 4.336, 9.28], [4.827, 5.871, 10.581], [8.646, 0.603, 7.552], [3.584, 3.881, 10.826], [1.56, 3.396, 7.146], [2.054, 3.38, 8.692], [2.819, 7.375, 9.26], [0.412, 6.59, 13.03], [9.834, 7.437, 12.192], [3.275, 9.283, 11.521], [10.484, 8.709, 11.473], [7.62, 7.162, 7.858], [9.89, 1.242, 5.317], [4.726, 0.668, 8.642], [6.048, 9.506, 10.664], [2.628, 3.212, 15.882], [8.622, 8.436, 7.855], [0.774, 9.269, 10.191], [7.07, 6.607, 9.247], [3.474, 7.966, 10.636], [2.759, 5.71, 12.477], [9.582, 4.357, 9.099], [0.354, 4.46, 6.867], [8.391, 0.127, 13.675], [4.675, 0.869, 5.382], [4.265, 4.461, 6.551], [9.548, 1.299, 11.579], [3.661, 10.243, 5.987], [1.369, 8.11, 9.212], [8.454, 5.859, 7.274], [8.791, 7.994, 13.296], [5.608, 1.663, 7.719], [4.647, 3.865, 12.998], [6.298, 7.531, 6.971], [4.879, 0.635, 14.095], [6.425, 1.241, 24.468], [10.056, 3.069, 18.885], [4.987, 1.24, 22.942], [0.813, 4.752, 18.936], [10.243, 4.735, 22.938], [6.1, 9.989, 22.656], [8.87, 4.734, 24.406], [3.574, 6.495, 22.463], [10.237, 1.24, 22.939], [2.626, 0.985, 13.131], [4.985, 8.241, 22.948], [3.572, 9.993, 22.46], [7.573, 9.988, 24.04], [8.832, 2.98, 22.455], [0.727, 8.102, 19.035], [7.575, 6.488, 24.041], [7.576, 2.985, 24.038], [0.937, 4.2, 13.822], [9.96, 6.413, 18.828], [3.614, 8.245, 24.42], [5.608, 4.798, 14.547], [6.945, 7.182, 20.116], [8.826, 6.49, 22.456], [0.89, 1.497, 19.05], [8.664, 10.095, 20.336], [1.173, 8.24, 24.467], [7.59, 1.474, 19.922], [2.323, 6.49, 24.045], [3.565, 3.049, 20.297], [6.108, 2.988, 22.647], [10.013, 1.158, 20.708], [3.769, 8.81, 15.448], [8.697, 3.058, 20.35], [0.859, 2.988, 22.647], [6.431, 4.736, 24.468], [5.854, 0.837, 18.998], [0.407, 0.848, 17.177], [0.709, 9.905, 14.846], [2.324, 2.988, 24.042], [2.184, 3.038, 18.55], [7.029, 0.361, 17.407], [0.852, 6.49, 22.654], [7.652, 4.623, 19.955], [0.85, 9.991, 22.654], [8.704, 6.246, 20.358], [2.32, 9.991, 24.044], [8.866, 8.24, 24.411], [9.077, 9.435, 18.423], [3.148, 9.944, 20.405], [3.616, 1.24, 24.417], [3.581, 2.986, 22.459], [3.434, 6.394, 20.331], [6.1, 6.491, 22.657], [1.179, 4.737, 24.468], [10.237, 8.24, 22.94], [4.992, 4.737, 22.944], [2.157, 8.078, 20.536], [10.093, 4.742, 20.834], [9.776, 8.302, 20.722], [8.822, 9.99, 22.454], [4.69, 4.751, 20.811], [1.37, 10.03, 19.305], [6.426, 8.239, 24.47], [0.535, 4.677, 16.811], [4.682, 8.255, 20.868], [1.173, 1.243, 24.469], [4.837, 1.284, 20.81], [4.875, 7.889, 14.097], [4.418, 9.884, 18.844], [3.619, 4.739, 24.412], [8.866, 1.235, 24.413], [2.434, 5.878, 15.34], [3.352, 7.214, 16.874], [3.946, 3.39, 17.113], [4.749, 10.057, 11.526], [5.232, 3.414, 15.972], [8.137, 0.975, 12.16], [6.737, 9.694, 19.998], [4.27, 1.912, 11.957], [1.31, 10.178, 16.298], [8.466, 9.089, 15.829], [5.185, 6.49, 15.54], [1.532, 4.496, 15.473], [5.873, 8.156, 19.31], [4.688, 2.488, 18.511], [7.024, 2.459, 12.186], [2.011, 6.479, 18.634], [2.33, 1.405, 20.53], [7.417, 4.45, 13.887], [6.525, 8.84, 14.087], [2.215, 4.7, 20.432], [7.362, 10.354, 11.072], [6.728, 8.348, 17.747], [4.597, 7.079, 18.728], [2.816, 0.573, 15.966], [3.88, 4.914, 17.622], [3.377, 0.055, 14.337]]}, "run_times": ["melt and quench of 2 cells with the learned potential PET-MAD, 64 runs (170 atoms): 2,615 to 6,395 s each on 4 vCPUs (AMD EPYC, Intel Xeon).", "r²SCAN relaxation, 128 runs (170 atoms): 99 to 728 s each on 16 vCPUs (AMD EPYC, Intel Xeon).", "HSE06 single point, 4 runs (170 atoms): 606 to 1,028 s each on 16 vCPUs (AMD EPYC, Intel Xeon)."]}